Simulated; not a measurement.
{"formula": "RbBr", "space_group": "Fm-3m", "property": "the electronic and static permittivities, Born charges and optical vibrations at Γ", "method": {"name": "the dielectric response, starting from the crystal as relaxed in B3LYP", "program": "our DFT code", "run_in": "B3LYP", "as_run": ["Our DFT code calculated the response to a field and the vibrations at Γ by perturbation theory in B3LYP, for the relaxed crystal."], "by_quantity": ["birefringence: B3LYP, of the electrons alone, at long wavelengths; in size", "refractive index: B3LYP, of the electrons alone, at long wavelengths"], "in_general": "Perturbation theory gives the electronic permittivity and, except in most magnets, the Born charges. Where it can't take the ground state's functional, another stands in. Harmonic vibrations give the ions' part. Against measurements, r²SCAN's electronic permittivity was typically 5% off (HSE06's 2%), at worst 31% high or 66% low, and the top frequency 3%. Across 120 crystals, r²SCAN's static permittivity was typically 4% off below 20, and 21% above. Our DFT code gives the electrons' response and force constants. A repeat uses VASP. Our own scripts take slopes where runs give only forces or Berry phases, impose symmetry and sum rules, find the modes, and apply Gonze and Lee's formulas."}, "notes": ["Our DFT code calculated the response to a field and the vibrations at Γ by perturbation theory in B3LYP, for the relaxed crystal."], "values": {"electronic_permittivity": 2.32, "static_permittivity": 5.5, "refractive_index": 1.523, "birefringence": 0, "lowest_optical_vibration_at_Γ_in_cm⁻¹": 75, "highest_vibration_at_Γ_without_the_longitudinal_shift_in_cm⁻¹": 75, "highest_vibration_at_Γ_with_the_longitudinal_shift_in_cm⁻¹": 116}, "structure": {"cell": {"a": 7.07}, "sites": [["Rb", "4a", 0, 0, 0], ["Br", "4b", 0.5, 0.5, 0.5]], "relaxed_in": "B3LYP", "starting_structure": "a measured one from the Crystallography Open Database"}, "notes_on_the_results": {"notes": ["Electronic permittivity ε∞, with the ions held: 2.32. Well below the gap and above the vibrations, the mean gives a refractive index of 1.523.", "Born charges in e, as means over directions: Rb +1.15, Br −1.15.", "Static permittivity, with the ions free and the cell held: 5.48. The ions' part comes from the vibration at 75 cm⁻¹, whose kinetic energy is 52% Br and 48% Rb.", "Optical vibrations at Γ, without the longitudinal shift, in cm⁻¹: 75* (×3). Those marked * are infrared-active. With the field that a long polar wave brings, the highest frequency in any direction is 116 cm⁻¹."]}, "run_times": {"this_calculation": ["Our DFT code, B3LYP DFPT Γ-point phonons with their ground state (2 atoms, 5×5×5 k-mesh): 14 s on 16 vCPUs (Intel Xeon).", "Our DFT code, B3LYP single point (2 atoms, 3×3×3 k-mesh): 2 s on 16 vCPUs (Intel Xeon).", "Our DFT code, B3LYP DFPT permittivity and Born charges with their ground state, 2 runs (2 atoms): 4 s (3×3×3 k-mesh) and 13 s (5×5×5 k-mesh) on 16 vCPUs (Intel Xeon).", "Together these used 8.8 vCPU-minutes."]}}